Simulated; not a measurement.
{"formula": "CaCdSnO4", "space_group": "Imma", "property": "orbital make-up of the electronic states", "method": {"name": "r²SCAN, with Löwdin's projections of the states", "program": "our DFT code", "known_error": "In our tests on 61 crystals, our DFT code and VASP agreed within 0.05 eV on a centre and 1 point on a share nine times in ten, but another choice of orbitals often changes a share by 10 to 60% of itself, and typically moves a centre by 0.1 eV, or by 0.3 for an early metal's d and 0.7 for a metal's p."}, "notes": ["Our DFT code projects the states on free atoms' orbitals, made orthogonal by Löwdin's method, and our own script averages over energy, so counts and shares are approximate.", "A shell's centre is the mean energy of the middle 80% of its filled states, over all its element's atoms, and its marks are the means around their 10% and 90% points. Its count includes its share of the bonds, so a formally empty shell has one too.", "What a shell has below the lowest energy that is counted, as in the 2s bands of N, O and F, is left out, so its count can be short.", "In our tests against measurement (in arXiv:1505.05245 and arXiv:2007.11150), r²SCAN put the d states of Zn and Cd 1.6 to 3.2 eV too high.", "Energies are from the valence-band top, and states are counted down to −12 eV, or −17 for Cd 4d and Sn 5s. A shell may have gaps between its marks, so its centre is a mean and needn't be a level. Weight in a distant band can pull a mark far out, and the centre too.", "The shares of the highest filled and the lowest empty state are means over any states that are degenerate with them. Those within 0.3 eV can differ, since a flatter band nearby can outweigh that state.", "The empty d shell of Ca is projected on for the shares, and not for the counts.", "The d shell of Ca is wide enough to take in part of the neighbours' states, so its weight in the filled states can be too high.", "These states are calculated without spin–orbit coupling, which would split Sn 5p.", "The remaining notes are on the crystal's structure and ground state.", "The gap of an oxide of Zn, Cd, In or tetravalent Sn in r²SCAN is often half the real one."], "caution": "Some of these results are doubtful; see the notes after them.", "values": {"filled_shells": {"Cd 4d": {"electrons_per_atom": 9.9, "centre_eV": -6.36, "lower_mark_eV": -6.8, "upper_mark_eV": -4.6}, "Sn 5s": {"electrons_per_atom": 0.7, "centre_eV": -6.17, "lower_mark_eV": -8.3, "upper_mark_eV": -5.5}, "Sn 5p": {"electrons_per_atom": 0.9, "centre_eV": -3.66, "lower_mark_eV": -5.1, "upper_mark_eV": -2.5}, "O 2p": {"electrons_per_atom": 5.2, "centre_eV": -2.22, "lower_mark_eV": -5.0, "upper_mark_eV": -0.6}}, "shares_within_0.3_eV_of_the_valence_band_top_percent": {"O 2p": 87, "Cd 4d": 10, "Ca 3d": 1, "the rest": 2}, "shares_within_0.3_eV_of_the_conduction_band_bottom_percent": {"Sn 5s": 13, "O 2p": 12, "Ca 3d": 1, "Cd 4d": 1, "the rest": 73}, "shares_of_the_highest_filled_state_percent": {"O 2p": 88, "Cd 4d": 10, "Ca 3d": 1, "the rest": 1}, "shares_of_the_lowest_empty_state_percent": {"Sn 5s": 12, "O 2p": 9, "Ca 3d": 1, "Cd 4d": 1, "the rest": 77}}, "structure": {"cell": {"a": 6.405, "b": 6.526, "c": 9.634}, "sites": [["Ca", "4e", 0, 0.25, 0.6128], ["Cd", "4a", 0, 0, 0], ["Sn", "4c", 0.25, 0.25, 0.25], ["O", "8h", 0, 0.0353, 0.2478], ["O", "8i", 0.2418, 0.25, 0.0382]], "relaxed_in": "r²SCAN", "starting_structure": "a calculated one from the Alexandria database"}, "ground_state": {"method": "r²SCAN", "program": "our DFT code", "energy_above_hull_meV_per_atom": 54, "magnetic_order": "none"}, "notes_on_the_results": {"notes": ["The rest of the states lies in shells that aren't named, such as most elements' outer s, or in no orbital, as between the atoms. At the conduction-band bottom it is so large that the named shells are a poor description. Most metals' empty p shells aren't projected on, so their neighbours' counts and shares take in part of that weight."]}, "run_times": {"this_property": ["Our DFT code, r²SCAN single point with density of states, 2 runs (14 atoms, 5×5×5 k-mesh, 12×12×12 k-mesh for the density of states): 31 to 42 s each on 16 vCPUs (Intel Xeon).", "Of these, the runs added for the analysis of the shells (methods run: r²SCAN) used 11 vCPU-minutes.", "Of these, the runs added for the analysis of the band edges (methods run: r²SCAN) used 8.3 vCPU-minutes.", "A calculation may also rest on runs that weren't added for it."]}}